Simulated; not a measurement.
{"formula": "MnCo3Ga2", "space_group": "Cmmm", "property": "surface energy and work function", "of": {"face": "(0 0 1)", "terminations": ["MnGa2, with 3 Co at 1.48 Å beneath it as cut", "3 Co, with MnGa2 at 1.48 Å beneath it as cut"]}, "method": {"name": "r²SCAN on a slab", "program": "dft", "known_error": "In our r²SCAN tests on four faces of Fe and Ni, work functions were 0.25 to 1.0 eV too low, and Fe's mean surface energy matched measurement; other magnets' are untested."}, "notes": ["The slab was started in the crystal's magnetic order, and no other was tried at the face.", "The surface stress is rough: in our test on one face of a metal, it went from 0.8 to 1.9 N/m with the mesh and the thickness.", "The moments are sizes, for each element's outermost atoms, however deep those lie. Each is within a sphere whose radius is about 0.4 of its atom's shortest bond, so a change in that bond at the face changes the value by that alone.", "The cut breaks 33.6 Co–Ga (2.43 to 2.50 Å), 16.8 Mn–Co (2.49 to 2.52 Å) and 4.2 Mn–Mn (2.97 Å) bonds per nm², for the two new faces together.", "The slab's two sides differ, so its energy and stress are their means, and any pair of numbers is in the order of the terminations.", "The slab is bare and stoichiometric. A learned potential (PET-OMat) chose its cut and starting positions, from which r²SCAN relaxed it, with its middle held. A reconstruction may have been missed, and no other thickness was tried.", "The remaining notes are on the crystal's structure and ground state.", "r²SCAN puts the magnetic metals Cr, Fe and Co too low in energy beside many of their compounds, so one that has been made can seem unstable, most of all where that element is among its competing phases.", "r²SCAN can give a metal moments that are too large, or that the real one lacks, and can choose the wrong order."], "values": {"mean_surface_energy_J_per_m2": 2.07, "work_function_eV": [3.71, 4.23], "mean_tensile_surface_stress_averaged_over_directions_N_per_m": 2.1, "outer_atoms_move_out_from_slab_middle_A": [{"Mn": 0.01, "Ga": -0.07}, {"Co": 0.11}], "moment_within_spheres_of_topmost_atoms_μB": [{"Mn": 3.81, "Co": 1.18}, {"Mn": 3.44, "Co": 1.89}], "their_moment_within_spheres_in_the_crystal_μB": [{"Mn": 3.36, "Co": 1.05}, {"Mn": 3.36, "Co": 1.05}]}, "structure": {"cell": {"a": 3.989, "b": 11.938, "c": 2.967}, "sites": [["Mn", "2a", 0, 0, 0], ["Co", "2c", 0.5, 0, 0.5], ["Co", "4j", 0, 0.1702, 0.5], ["Ga", "4i", 0, 0.339, 0]], "relaxed_in": "r²SCAN", "starting_structure": "a calculated one from the Alexandria database", "slab": {"atoms": 48, "thickness_A": 11.9, "surface_cell": {"a": 3.99, "b": 11.94, "gamma": 90.0}}}, "ground_state": {"method": "r²SCAN", "program": "dft", "energy_above_hull_meV_per_atom": 14, "magnetic_order": "antiferromagnetic"}, "notes_on_the_results": {"notes": ["Another cut of this face gives 2.08 J/m².", "Another cut of this face gives 2.18 J/m².", "The remaining notes are on the crystal's structure and ground state.", "The crystal lies 14 meV per atom above another structure of this formula, one built by analogy with a form of TiCo₃Ga₂, in space group P-3m1."]}, "run_times": {"this_property": ["The learned potential PET-OMat, first guess at the structure, which DFT may not use (12 atoms): 9 s on 4 vCPUs (AMD EPYC).", "The learned potential PET-OMat, screening and relaxations of candidate slabs, 3 runs (at most 96 atoms): from 59 s (1 face) to 3.5 min (13 faces) on 16 vCPUs (AMD EPYC), summing to 5.5 min.", "r²SCAN relaxation in a fixed cell, 7 runs (spin-polarised, cell with vacuum): from 33 s (12 atoms, 130 k-points, 5 steps) to 4.0 min (48 atoms, 40 k-points, 6 steps) on 16 vCPUs (AMD EPYC), summing to 19 min.", "r²SCAN single point, 10 runs (spin-polarised): from 29 s (12 atoms, 1,540 k-points) to 4.3 min (36 atoms, 95 k-points, cell with vacuum) on 16 vCPUs (AMD EPYC), summing to 22 min.", "Together these used 12 vCPU-hours.", "These runs were for 7 cuts of its faces together."]}}